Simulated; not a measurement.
{"formula": "Y2Zn2Al3", "space_group": "Cmcm", "property": "optical response and colour of a metal", "method": {"name": "r²SCAN", "program": "dft", "known_error": "In our tests on 21 metals, its reflectance near 633 nm missed the measured one by 4 percentage points in the median, but by 19 to 28 in copper, TiN and AuAl₂, and in an earlier test by 38 in VN."}, "notes": ["The spectrum is that of independent particles, without local fields or spin–orbit coupling. The free electrons' damping isn't calculated, but taken as 0.1 eV. The transitions between bands are smeared by 0.1 eV, and their lifetimes, which would smooth peaks and dips, are left out.", "A reflectance is a flat surface's at normal incidence, and the colour is that of its mirror reflection in daylight. They and ε are means over polarisations. The film is free-standing and has that mean ε, and the sunlight is AM1.5G. The sphere is far smaller than the wavelength, and a value for a range is a mean over photon energy.", "The lowest plasmon is taken as the first energy at which ε₁ rises through zero with an ε₂ under 2, or under 5 if that zero is sharp. The strongest peak of energy loss can lie far higher. Over 8 eV ε₁ often grazes zero, so the plasmon can be many eV wide, and another zero could have counted. Its energy hasn't been tested against measurement."], "structure": {"cell": {"a": 4.34, "b": 18.795, "c": 6.948}, "sites": [["Y", "4c", 0, 0.0478, 0.25], ["Y", "4c", 0, 0.8409, 0.25], ["Zn", "8f", 0, 0.3136, 0.5637], ["Al", "4c", 0, 0.2222, 0.25], ["Al", "8f", 0, 0.4383, 0.0689]], "relaxed_in": "r²SCAN", "starting_structure": "a calculated one from the Alexandria database"}, "values": {"unscreened_plasma_energy_of_free_electrons_eV": 3.31, "least_unscreened_plasma_energy_over_polarisations_eV": 2.5, "polarisation_of_plasmon_and_onset": "along a", "lowest_plasmon_eV": 13.7, "interband_onset_eV": null, "reflectance_percent": {"450 nm": 54, "550 nm": 58, "633 nm": 59, "650 nm": 58}, "permittivity_at_633_nm": {"ε1": 1.4, "ε2": 31}, "interband_ε2": {"0.5 eV": 35, "0.75 eV": 39, "1 eV": 38, "1.25 eV": 23, "1.5 eV": 20, "2 eV": 29, "3 eV": 15, "5 eV": 7.4}, "colour_CIELAB": {"L*": 81, "a*": -1, "b*": 4, "C*": 4}, "sunlight_absorbed_by_an_opaque_piece_percent": 43, "daylight_through_a_10_nm_film_percent": 18, "width_of_hyperbolic_range_eV": 0.0, "absorption_of_a_small_sphere_in_water_um2_per_um3": {"400 to 700 nm": 13, "700 to 1350 nm": 5.0}, "mean_interband_ε2_from_800_to_2500_nm": 32}, "ground_state": {"method": "r²SCAN", "program": "dft", "energy_above_hull_meV_per_atom": 51, "magnetic_order": "none"}, "notes_on_the_results": {"notes": ["The free electrons' plasma energy is 3.31 eV (4.2 along a, 2.5 along b and 3.0 along c). The plasmon is given for light polarised along a, where the crystal conducts best. That polarisation's ε₁ first rises through zero at 1.09 eV, but with an ε₂ of 16 that is too damped to count as a plasmon. The lowest zero that is sharp, or has little loss, is the plasmon at 13.70 eV.", "Up to 8 eV, the mean ε₂ of the transitions between bands has local peaks of 48 at 0.9 eV and 31 at 1.9 eV. For light polarised along a, the ε₂ of the transitions between bands is already over 1 at 0.3 eV, the lowest energy that is looked at, so no onset is given. A clear window, in which it stays under 1 just above the plasmon, is looked for only where the plasmon lies under 5 eV.", "At 633 nm, by axis, ε is 4.4 + 25i along a, −6.4 + 39i along b and 6.1 + 28i along c. Depending on the polarisation, it reflects 55% along a, 67% along b and 56% along c, a contrast of 12 points.", "The absorption of a small sphere of it in water has no strong, clear peak between 0.5 and 5 eV, but rises to 71 μm² per μm³ by 5 eV. The sphere's plasmon needs ε₁ near −3.5 and a small ε₂.", "From 1.91 eV to 3.17 eV, ε₁ is negative for one polarisation and positive for another, and that is the widest of several such stretches. But to count as hyperbolic it has to be larger in size than ε₂ in both, and no such range is 0.05 eV wide. Within that stretch it comes nearest at 2.32 eV, where ε is 4.1 + 19i along a, −8.2 + 19i along b and −5.0 + 27i along c."]}, "run_times": {"this_property": ["r²SCAN single point with independent-particle optics (14 atoms, 240 k-points, 120-point k-mesh for the optics, 158 bands, k·p interpolation between the k-points): 2.0 min on 4 vCPUs (AMD EPYC)."]}}